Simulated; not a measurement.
{"formula": "C12H26Cl2N2O2", "space_group": "P-1", "property": "lattice thermal conductivity", "of": {"temperature_K": 600}, "method": {"name": "the phonons' Boltzmann equation with three-phonon, four-phonon and isotope scattering, and wave-like tunnelling between branches, on forces from r²SCAN+rVV10", "program": "The DFT code, phono3py 4.13 and FourPhonon 1.3, with our own scripts for the force constants", "known_error": "In our tests near 300 K, some in PBEsol, crystals that were too anharmonic for this method or had imaginary modes came out at 0.3 to 4 times the measured value."}, "notes": ["An element's sites are numbered in the order in which the structure lists them.", "Wavevectors q are in the reciprocal axes of the conventional cell.", "The remaining notes are on the crystal's structure and ground state.", "In a crystal of molecules, the gap in r²SCAN+rVV10 was typically 35 to 45% narrower than by G₀W₀ in our tests."], "caution": "Some of these results are doubtful; see the notes after them.", "structure": {"cell": {"a": 5.702, "b": 7.066, "c": 9.888, "alpha": 104.45, "beta": 95.24, "gamma": 110.03}, "sites": [["C", "2i", 0.0167, 0.035, 0.4338], ["C", "2i", 0.1286, 0.8956, 0.8467], ["C", "2i", 0.1198, 0.7544, 0.7009], ["C", "2i", 0.1654, 0.7666, 0.946], ["C", "2i", 0.2954, 0.6224, 0.8693], ["C", "2i", 0.3268, 0.6707, 0.7276], ["H", "2i", 0.0194, 0.3307, 0.0385], ["H", "2i", -0.0225, 0.9, 0.3405], ["H", "2i", 0.0633, 0.3782, 0.3394], ["H", "2i", 0.0424, 0.0688, 0.1464], ["H", "2i", 0.1674, 0.7617, 0.4955], ["H", "2i", 0.1726, 0.4564, 0.8456], ["H", "2i", 0.2088, 0.1491, 0.4454], ["H", "2i", 0.291, 0.0457, 0.8709], ["H", "2i", 0.2754, 0.8677, 0.0511], ["H", "2i", 0.3475, 0.9865, 0.6225], ["H", "2i", 0.422, 0.4381, 0.6327], ["H", "2i", 0.4773, 0.6466, 0.9314], ["H", "2i", 0.5127, 0.7993, 0.741], ["O", "2i", 0.2966, 0.4975, 0.6096], ["N", "2i", 0.1662, 0.8646, 0.5902], ["Cl", "2i", 0.3596, 0.7269, 0.3004]], "relaxed_in": "r²SCAN+rVV10", "starting_structure": "a measured one from the Crystallography Open Database"}, "values": {"conductivity_W_per_m_K": null}, "ground_state": {"method": "r²SCAN+rVV10", "program": "dft", "energy_above_hull_meV_per_atom": 115, "magnetic_order": "none"}, "notes_on_the_results": {"notes": ["The conductivity isn't settled, since at 600 K the calculated widths of its phonons are on average 52.4% of their frequencies, counting none as over 100%, and we trust this perturbation theory only up to 8%. Without four-phonon scattering, whose calculated rates are unsure once they are so high, the mean width would be 8.1%. The fitted force constants give no imaginary phonon.", "Much of the heat would pass by tunnelling between modes, which this method overestimates in a crystal of weakly bound layers, chains or molecules. The solution itself came to 6.14 W/(m K), as a mean over directions. That and the figures below may be far off, and count as no values. In our tests, crystals that were too anharmonic mostly came out at 0.4 to 0.9 times their measured conductivities, but CuI at 4 times. The force constants were fitted to the forces in 142 randomly displaced supercells, with Born charges found by perturbation theory with r²SCAN.", "By direction, the solution came to 6.90 W/(m K) along a, 5.33 along b and 3.92 along c, and its principal values are 3.75, 4.77 and 9.91. The lowest lies 23° from c. The lowest isn't settled, since much of it is tunnelling between modes, which this method overestimates across weakly bound layers or chains. The middle principal value, 4.77, may be too high, since 100% of it is tunnelling between modes, which this method overestimates across weakly bound chains or molecules.", "The heat capacity is 2.82 MJ/(m³ K). In displacements as large as classical thermal motion's, the cubic forces are 17% of the harmonic ones. The strongest bonds set that figure, which says little of a loosely held atom. Over all the modes, most of which carry little heat, the phonons' widths are on average 52.4% of their frequencies, and would be 8.1% without four-phonon scattering. Four-phonon collisions make 61% of the scattering of those that carry the heat.", "Half of the heat is carried by phonons below 37 cm⁻¹, and nine tenths below 468, in a spectrum that reaches 3430 and whose widest gap runs from 1594 to 2887. Half is carried by free paths of over 0.16 nm, in modes that hold 0.46% of the heat capacity. Half is carried by phonons that are faster than 1.8 km/s, and half by those that live longer than 0.13 ps. These medians follow whichever modes still carry the heat, so more scattering can raise them.", "By frequency, in steps of 200 cm⁻¹ from zero, the shares of the heat are 75, 13, 4, 2, 1 and 2%, with 4% above 1200. By branch, counted from the lowest at each wavevector, the first 6 carry 43, 12, 6, 3, 1 and 1%, and the other 126 together 35%.", "These are the 8 modes with the largest shares of the heat on this mesh of 105 wavevectors, each with its number of equivalent wavevectors, its frequency, speed and lifetime, and their joint share: branch 1 at q = (1/7, 0, 1/3), ×2, 32 cm⁻¹, 2.0 km/s, 0.83 ps, 10.8%; branch 1 at q = (1/7, 0, −1/3), ×2, 26 cm⁻¹, 1.8 km/s, 0.77 ps, 10.3%; branch 1 at q = (0, 1/5, 0), ×2, 26 cm⁻¹, 2.2 km/s, 0.57 ps, 10.0%; branch 1 at q = (0, 0, 1/3), ×2, 22 cm⁻¹, 1.8 km/s, 0.31 ps, 4.9%; branch 2 at q = (1/7, 0, −1/3), ×2, 38 cm⁻¹, 2.2 km/s, 0.12 ps, 2.6%; branch 2 at q = (1/7, −1/5, 1/3), ×2, 37 cm⁻¹, 2.1 km/s, 0.12 ps, 2.1%; branch 3 at q = (1/7, 0, 0), ×2, 32 cm⁻¹, 3.3 km/s, 0.06 ps, 2.1%; branch 25 at q = (1/7, 0, 0), ×2, 280 cm⁻¹, 2.2 km/s, 0.15 ps, 1.7%. The modes nearest Γ also stand for the longer waves that the mesh misses, so their shares, and those of the lowest frequencies, depend on the mesh. The four-phonon rates are sampled at random, so the lifetime and share of a mode that is scattered mostly that way can be far off.", "It would be 2% higher without four-phonon scattering, the same with one isotope of each element, and the same by relaxation times. Tunnelling between modes gives 100% of it, or 6.1 W/(m K), which is left out of the shares of the heat above. In grains of 100 nm, whose walls scatter every phonon, it is 6.14 W/(m K), or 100% as much. That includes 6.1 W/(m K) of tunnelling, which was calculated again with the walls' scattering added to the modes' widths. Of the heat in those grains, tunnelling aside, half is carried below 38 cm⁻¹ and nine tenths below 468, and the lowest three branches carry 60%. Tunnelling isn't calculated again for the mean values without four-phonon scattering and with one isotope of each element, but is held at 6.1 W/(m K).", "By the fitted force constants, the lowest optical mode at Γ is 60 cm⁻¹, with 47% of its kinetic energy on C (18% on C4 and 14% on C5), 20% on O, 16% on Cl and 14% on H; and the lowest mode of the waves that double the cell, at q = (0, 0, 1/2), is 29 cm⁻¹, with 39% of its kinetic energy on C (12% on C1), 30% on Cl, 12% on N and 10% on O. Under 40 cm⁻¹ the fit can be off by tens of cm⁻¹, and can hide a weak instability. A mode can be low because its atoms are heavy, so these shares needn't show which atom is held most loosely.", "At 600 K its phonons are strongly damped. Heat then also shifts their frequencies, which is left out, and can change the value by a third or more. The widths and the four-phonon share may be too high, and the conductivity too low, since the crystal has stiff bonds, with phonons up to 3430 cm⁻¹, and where such bonds swing, as in a molecular ion, this method can overstate four-phonon scattering. Hydrogen's zero-point motion is large, and its effect on the force constants is left out. In our test, r²SCAN gave LiH 1.5 times its measured conductivity, and NaH 3 times a pressed pellet's.", "In its harmonic spectrum, by frozen waves, a mode at Γ or on the zone's boundary is too soft, beside the calculation's noise, to be sure of its frequency or that it's real."]}, "run_times": {"this_property": ["Drawing of randomly displaced supercells: 16 s on 4 vCPUs (AMD EPYC).", "r²SCAN+rVV10 single point, 146 runs: from 6 s (176 atoms, 4 k-points) to 35 s (220 atoms, 6 k-points) on 16 vCPUs, summing to 42 min.", "r²SCAN DFPT permittivity and Born charges with their ground state (44 atoms, 36 k-points, further k-points of its own for the field's response): 29 s on 16 vCPUs (Intel Xeon).", "phono3py and FourPhonon, phonon Boltzmann transport with three-phonon scattering and randomly sampled four-phonon processes, after a fit of force constants to given forces (44 atoms, 105 three-phonon q-points): 65 min on 16 vCPUs (Intel Xeon).", "Together these used 29 vCPU-hours."]}}